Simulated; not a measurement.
{"formula": "CsDySiS4", "space_group": "P2_12_12_1", "property": "band gap under pressure", "method": {"name": "r²SCAN+rVV10, from cells of slightly less and more volume with the shape and atoms relaxed, at 0 K", "program": "our DFT code", "known_error": "In our tests of r²SCAN on nine mostly stiff crystals without moments, the gap's dE/d ln V was on average 1.0 eV from the measured one and its dE/dP 7 meV per GPa, though a soft crystal's error per GPa can be many times that; none of those tests used our PAW files with 4f in the core."}, "notes": ["With 4f held in the core, the band edges are those of the other electrons, and the real crystal may have a 4f level between them.", "The remaining notes are on the crystal's structure and ground state.", "Dy is calculated as trivalent, with its 4f electrons held in the core, so their moment and levels are left out. Its PAW file is pslibrary's, regenerated with an added f projector that was set by agreement with VASP.", "The gap in r²SCAN+rVV10 is usually too narrow, but the 4f levels that are left out, above all Pr's and Tb's, can really lie inside a wide gap, and make the real one narrower still."], "caution": "Some of these results are doubtful; see the notes after them.", "values": {"gap_slope_with_pressure_meV_per_GPa": -33.4, "gap_slope_with_log_volume_eV": 0.95, "least_direct_gap_slope_with_log_volume_eV": 1.0, "hydrostatic_bulk_modulus_GPa": 28.4}, "structure": {"cell": {"a": 6.3, "b": 6.656, "c": 17.561}, "sites": [["Cs", "4a", -0.0009, 0.0102, 0.0313], ["Dy", "4a", 0.2074, 0.5178, 0.7281], ["Si", "4a", 0.21, 0.0201, 0.3332], ["S", "4a", 0.0556, 0.5155, 0.0949], ["S", "4a", 0.0657, 0.7471, 0.8539], ["S", "4a", 0.1036, 0.2458, 0.8449], ["S", "4a", 0.109, 0.0742, 0.22]], "relaxed_in": "r²SCAN+rVV10", "starting_structure": "a measured one from the Crystallography Open Database"}, "ground_state": {"method": "r²SCAN+rVV10", "program": "our DFT code", "energy_above_hull_meV_per_atom": 0, "band_gap_eV": 3.26, "magnetic_order_without_4f_moments": "none"}, "notes_on_the_results": {"notes": ["With 2% less and more volume (steps of 0.02 in ln V), and the shape and atoms relaxed, the pressure changes by +0.60 and −0.54 GPa, which is a bulk modulus of 28.4 GPa. Each 1% of volume changes a by 0.33%, b by 0.24% and c by 0.43%.", "The r²SCAN+rVV10 gap changes by −20 meV when squeezed and by +18 meV when stretched, so dE/d ln V is 0.95 eV and dE/dP is −33.4 meV per GPa.", "The least direct gap changes by −21 meV when squeezed and by +19 meV when stretched, so its dE/d ln V is 1.00 eV and its dE/dP is −35.3 meV per GPa.", "A slope of under 1 eV in the volume is within the method's error, so even its sign is unsure.", "The remaining notes are on the crystal's structure and ground state.", "An estimate puts this formula's other structure higher. It rests on a stored DFT result in our DFT code's r²SCAN, shifted by a fit to the scale of our DFT code's r²SCAN+rVV10. Only the shift depends on a structure that a learned potential relaxed."]}, "run_times": {"this_property": ["Our DFT code, r²SCAN+rVV10 relaxation in a fixed cell, 6 runs (28 atoms, 60 k-points): from 32 s (1 step) to 70 s (5 steps) on 16 vCPUs (AMD EPYC), summing to 5.2 min.", "Our DFT code, r²SCAN+rVV10 single point with band energies, 3 runs (28 atoms, bands at 29 k-points): from 18 s to 23 s (both of those: 12 k-points) on 16 vCPUs (AMD EPYC), summing to 62 s.", "Together these used 99 vCPU-minutes."]}}